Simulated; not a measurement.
{"formula": "Au4GaSnSb2", "space_group": "I4/mmm", "property": "Mössbauer parameters", "of": {"nucleus": "119Sn"}, "method": {"name": "r²SCAN", "program": "dft", "known_error": "In our tests its isomer shifts missed 27 measured ones by 0.12 mm/s on average, and its splittings were typically a quarter off, and too large for tin(II)."}, "notes": ["The parameters are for atoms at rest. Velocities are for the γ ray of 23.87 keV. The splitting has the sign of eQVzz, for the excited level's tabulated quadrupole moment Q of −132 mb (Stone, IAEA, INDC(NDS)-0833, 2021).", "The isomer shift is against CaSnO₃ or SnO₂, from the density at the nucleus by a straight line that is fitted to the measured shifts of 27 sites. How well it ranks similar crystals hasn't been tested.", "Spin–orbit coupling is left out, which can move the gradients at and beside Au, Sn and Sb. In our tests it moved some heavy elements' by next to nothing, and Bi's in Bi₂Se₃ by over half."], "structure": {"cell": {"a": 5.618, "c": 11.299}, "sites": [["Au", "4c", 0, 0.5, 0], ["Au", "4e", 0, 0, 0.2373], ["Ga", "2a", 0, 0, 0], ["Sn", "2b", 0, 0, 0.5], ["Sb", "4d", 0, 0.5, 0.25]], "relaxed_in": "r²SCAN", "starting_structure": "a calculated one from the Alexandria database"}, "values": {"sites": {"Sn": {"isomer_shift_mm_per_s": 2.39, "quadrupole_splitting_mm_per_s": -1.3, "Vzz_1e21_V_per_m2": 15.7, "asymmetry": 0, "Vzz_axis": "along c (towards a neighbouring Au)"}}}, "ground_state": {"method": "r²SCAN", "program": "dft", "energy_above_hull_meV_per_atom": 59, "magnetic_order": "none"}, "notes_on_the_results": {"notes": ["By Löwdin's projections, Sn's valence shell holds 1.72 s and 2.56 p electrons, of which the p orbital along the axis of Vzz holds 0.76 electrons, and the two across it 0.90 each on average. These counts move charge from anions to cations, so they compare only between sites with like neighbours, and to about 0.03 electron. In our tests an imbalance of under 0.2 electron followed the gradient poorly. In a few test crystals an s electron was worth about +3.6 mm/s of shift, and a p electron −0.4.", "The remaining notes are on the crystal's structure and ground state.", "The crystal's relaxation began in space group Fmmm with 8 atoms in the primitive cell, and ended within 0.03 Å of the higher symmetry of space group I4/mmm."]}, "run_times": {"this_property": ["r²SCAN single point with electric field gradients, 2 runs (8 atoms): 10 s (1,024 k-points) and 16 s (2,304 k-points) on 16 vCPUs (AMD EPYC).", "r²SCAN single point (8 atoms, 600 k-points): 34 s on 4 vCPUs (AMD EPYC).", "Together these used 9.2 vCPU-minutes."]}}